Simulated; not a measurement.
{"formula": "NaPb2LaS4", "space_group": "I4/mmm", "property": "effective masses", "method": {"name": "r²SCAN+rVV10 without spin–orbit coupling or phonons, as the bare bands' conductivity masses, averaged over each edge's carriers at 300 K", "program": "The DFT code and BoltzTraP2 26.3.1", "known_error": "In our tests on two lead chalcogenides, of whose gaps spin–orbit coupling takes much, masses without it were about four times the measured ones or more."}, "notes": ["A carrier's mass is the harmonic mean over directions.", "The distance to the next band is the least at one k-point, among the states within 0.1 eV of the edge.", "Coordinates of k are in the reciprocal axes of the conventional cell.", "The remaining notes are on the crystal's structure and ground state.", "Without spin–orbit coupling, the gap in r²SCAN+rVV10 of a compound of Pb, Bi or Po can be far wider than the real one, as it is in PbTe and Bi₂Te₃.", "With spin–orbit coupling a gap in r²SCAN+rVV10 is usually too narrow, so it needn't be nearer the real one than the gap without."], "caution": "Some of these results are doubtful; see the notes after them.", "structure": {"cell": {"a": 5.87, "c": 11.856}, "sites": [["Na", "2a", 0, 0, 0], ["Pb", "4d", 0, 0.5, 0.25], ["La", "2b", 0, 0, 0.5], ["S", "4c", 0, 0.5, 0], ["S", "4e", 0, 0, 0.2567]], "relaxed_in": "r²SCAN+rVV10", "starting_structure": "a calculated one from the Alexandria database"}, "values": {"electron_mass_mₑ": 0.21, "electron_masses_by_direction_mₑ": {"in the ab plane": 0.15, "along c": 0.89}, "electron_density_of_states_mass_mₑ": 0.42, "effective_density_of_conduction_states_at_300_K_per_cm3": 6.7e+18, "conduction_bottom_at": "zone-boundary point k = (0.5, 0.5, 0)", "distance_to_the_next_conduction_band_eV": 0.26, "hole_mass_mₑ": 0.19, "hole_masses_by_direction_mₑ": {"in the ab plane": 0.16, "along c": 0.26}, "hole_density_of_states_mass_mₑ": 0.28, "effective_density_of_valence_states_at_300_K_per_cm3": 3.8e+18, "valence_top_at": "zone-boundary point k = (0.5, 0.5, 0)", "distance_to_the_next_valence_band_eV": 0.17}, "ground_state": {"method": "r²SCAN+rVV10", "program": "dft", "energy_above_hull_meV_per_atom": 0, "magnetic_order": "none"}, "notes_on_the_results": {"notes": ["Spin–orbit coupling, which is left out, takes much of HSE06's gap, so the real masses may be far from these, and even several times lighter."]}, "run_times": {"this_property": ["r²SCAN+rVV10 single point with band energies (8 atoms, 75 k-points, bands at 30 k-points): 8 s on 4 vCPUs (AMD EPYC).", "r²SCAN+rVV10 single point with band energies, 5 runs (8 atoms, 75 k-points): from 6 s (bands at 161 k-points) to 11 s (bands at 320 k-points) on 16 vCPUs (AMD EPYC), summing to 43 s.", "BoltzTraP2, band interpolation and Boltzmann transport (8 atoms, 4 bands, 465 irreducible k-points): 11 s on 4 vCPUs (AMD EPYC).", "Together these used 13 vCPU-minutes."]}}